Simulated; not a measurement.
{"material": "Ga(010) on BN(0001) (layered boron nitride structure)", "family": "metal films on covalent crystals", "design": {"metal": "Ga(010)", "substrate": "hBN(0001)"}, "interface": "Ga(010) on BN(0001) (layered boron nitride structure)", "metal_structure": "α-gallium", "model": "A clean film on a clean face, at 0 K. It is strained to a common cell with at least six of its atoms to a layer, and never to a smaller one or a multiple of that, even where the two lattices match, so it usually meets the face at many different sites. The work of adhesion is the work to part them, or twice the metal's surface energy if that is less. The contact angle follows from it by the Young–Dupré equation.", "method": "r²SCAN+rVV10 with PAW at 450 eV, in the DFT code. The learned potential PET-MAD searched for the face's reconstruction and the film's placing, and DFT relaxed the lowest that it found, with the ceramic's lower half held and the film's outer layers rigid. There is no dipole correction. Each material's crystal and surface energy, and an insulator's band edges, were calculated once beforehand, and aren't among this design's timed runs.", "check_against_measurements": {"summary": "This method failed its check. The work of adhesion was compared with published wetting, mostly read at second hand. Nearly all is of liquid drops, whose works were divided by 0.78, the median ratio of the liquids' measured tensions to the calculated surface energies. On 27 pairs, changes were 0.65 J/m² off, where 0.45 was allowed and predicting none gives 0.61, and the values were 0.7 J/m² too high on average, perhaps because the measured faces were oxidised. Changes of metal on one crystal were 0.44 off, against 0.70, and changes of crystal 0.92, against 0.36. The angle was not scored, and the height and the barrier are unchecked. Only six of the listed crystals were compared, and no film of Sb, Bi or a compound.", "properties": {}}, "caution": "Some of these results are doubtful; see the notes after them.", "work_of_adhesion_J_per_m2": 0.31, "work_to_part_J_per_m2": 0.31, "work_to_part_before_sides_relax_J_per_m2": 0.31, "work_to_part_by_PET_MAD_J_per_m2": 0.12, "given_back_as_sides_relax_J_per_m2": {"film": 0.0, "ceramic": 0.01}, "contact_angle_degrees": 140, "metal_surface_energy_J_per_m2": 1.32, "ceramic_surface_energy_mean_of_both_faces_J_per_m2": 0.2, "first_layer_above_highest_ceramic_atom_angstrom": 3.72, "first_layer_to_nearest_ceramic_atom": {"Ga–B": {"least_angstrom": 3.69, "mean_angstrom": 3.98, "film_atoms": 6, "film_atoms_near_the_least": 4, "near_means_within_angstrom": 0.35}, "Ga–N": {"least_angstrom": 3.42, "mean_angstrom": 3.74, "film_atoms": 6, "film_atoms_near_the_least": 4, "near_means_within_angstrom": 0.35}}, "in_the_top_angstrom_of_a_cell_of_the_bare_face": "1 N and 1 B", "area_angstrom2": 54.1, "film_principal_strains": [-0.0356, -0.0657], "angle_as_laid_between_film_shortest_in_plane_bond_and_face_shortest_repeat_degrees": 25.6, "k_mesh": [6, 2, 1], "electron_barrier_with_HSE06_edges_eV": 3.37, "ceramic_HSE06_gap_on_its_mesh_eV": 5.73, "barrier_range_over_the_middle_atoms_eV": 0.08, "barrier_definition": "The bulk's HSE06 conduction edge, lined up on the electrostatic potential at the slab's middle atoms, less the slab's r²SCAN+rVV10 Fermi level. The range is the span of those atoms' line-ups. That span is between single sites of a thin, relaxed slab, and isn't the mean's error. In 173 test designs the innermost atoms alone moved the mean by at most about 0.25 eV.", "bulk_HSE06_and_r2SCAN_edges_seconds_on_16_CPUs": 17, "crystals": ["Ga is indexed in Cmce, with a = 4.461 Å, b = 7.564 Å, c = 4.491 Å, as DFT relaxed it."], "registry": "Every atom of the first layer ends atop one N of the ceramic, within 0.32 Å sideways.", "structure_relaxed_by_PET_MAD": {"cell_angstrom": [[-0.0, 4.331, 0.0], [-12.503, 0.0, 0.0], [0.0, 0.0, 35.245]], "elements": ["B", "B", "B", "B", "B", "B", "B", "B", "B", "B", "N", "N", "N", "N", "N", "N", "N", "N", "N", "N", "B", "B", "B", "B", "B", "B", "B", "B", "B", "B", "N", "N", "N", "N", "N", "N", "N", "N", "N", "N", "B", "B", "B", "B", "B", "B", "B", "B", "B", "B", "N", "N", "N", "N", "N", "N", "N", "N", "N", "N", "B", "B", "B", "B", "B", "B", "B", "B", "B", "B", "N", "N", "N", "N", "N", "N", "N", "N", "N", "N", "Ga", "Ga", "Ga", "Ga", "Ga", "Ga", "Ga", "Ga", "Ga", "Ga", "Ga", "Ga", "Ga", "Ga", "Ga", "Ga", "Ga", "Ga", "Ga", "Ga", "Ga", "Ga", "Ga", "Ga", "Ga", "Ga", "Ga", "Ga", "Ga", "Ga", "Ga", "Ga", "Ga", "Ga", "Ga", "Ga"], "positions_angstrom": [[-8.742, 0.726, 5.502], [-9.992, 2.892, 5.502], [-6.241, 0.726, 5.502], [-7.491, 2.892, 5.502], [-3.741, 0.726, 5.502], [-4.991, 2.892, 5.502], [-1.24, 0.726, 5.502], [-2.49, 2.892, 5.502], [-11.242, 0.726, 5.502], [-12.492, 2.892, 5.502], [-9.992, 1.448, 5.5], [-11.242, 3.614, 5.5], [-7.491, 1.448, 5.5], [-8.742, 3.614, 5.5], [-4.991, 1.448, 5.5], [-6.241, 3.614, 5.5], [-2.49, 1.448, 5.5], [-3.741, 3.614, 5.5], [-12.492, 1.448, 5.5], [-1.24, 3.614, 5.5], [-10.002, 1.444, 8.813], [-11.252, 3.609, 8.813], [-7.502, 1.444, 8.813], [-8.752, 3.609, 8.813], [-5.001, 1.444, 8.813], [-6.251, 3.609, 8.813], [-2.5, 1.444, 8.813], [-3.751, 3.609, 8.813], [-0.0, 1.444, 8.813], [-1.25, 3.609, 8.813], [-8.752, 0.722, 8.813], [-10.002, 2.887, 8.813], [-6.251, 0.722, 8.813], [-7.502, 2.887, 8.813], [-3.751, 0.722, 8.813], [-5.001, 2.887, 8.813], [-1.25, 0.722, 8.813], [-2.5, 2.887, 8.813], [-11.252, 0.722, 8.813], [0.0, 2.887, 8.813], [-8.752, 0.817, 12.71], [-10.002, 2.983, 12.71], [-6.252, 0.817, 12.71], [-7.502, 2.983, 12.711], [-3.751, 0.817, 12.711], [-5.001, 2.983, 12.71], [-1.25, 0.817, 12.71], [-2.501, 2.983, 12.711], [-11.253, 0.817, 12.709], [-0.0, 2.983, 12.709], [-10.003, 1.539, 12.708], [-11.253, 3.705, 12.708], [-7.502, 1.539, 12.71], [-8.752, 3.705, 12.71], [-5.002, 1.539, 12.709], [-6.252, 3.705, 12.71], [-2.501, 1.539, 12.71], [-3.751, 3.705, 12.71], [-0.001, 1.539, 12.708], [-1.251, 3.705, 12.71], [-9.99, 1.628, 16.333], [-11.244, 3.794, 16.334], [-7.491, 1.628, 16.343], [-8.74, 3.794, 16.338], [-4.992, 1.628, 16.334], [-6.242, 3.794, 16.34], [-2.488, 1.629, 16.341], [-3.738, 3.794, 16.335], [0.009, 1.629, 16.341], [-1.24, 3.794, 16.347], [-8.74, 0.907, 16.337], [-9.992, 3.073, 16.329], [-6.241, 0.907, 16.34], [-7.491, 3.072, 16.336], [-3.74, 0.908, 16.325], [-4.99, 3.073, 16.332], [-1.24, 0.906, 16.342], [-2.489, 3.072, 16.341], [-11.242, 0.908, 16.325], [0.01, 3.073, 16.342], [-11.309, 5.186, 19.804], [-16.199, 5.135, 19.806], [-20.034, 3.301, 20.643], [-13.757, 5.455, 20.713], [-17.551, 7.288, 19.783], [-22.498, 7.352, 19.751], [-11.462, 2.215, 22.088], [-16.04, 2.2, 22.087], [-20.011, 1.228, 22.046], [-13.754, 3.426, 22.198], [-17.63, 4.338, 22.039], [-22.403, 4.347, 22.048], [-13.736, 4.378, 24.538], [-17.904, 4.378, 24.538], [-22.071, 4.378, 24.538], [-11.652, 5.808, 24.538], [-15.82, 5.808, 24.538], [-19.987, 5.808, 24.538], [-13.736, 2.213, 25.963], [-17.904, 2.213, 25.963], [-22.071, 2.213, 25.963], [-11.652, 3.642, 25.963], [-15.82, 3.642, 25.963], [-19.987, 3.642, 25.963], [-11.652, 4.378, 28.32], [-15.82, 4.378, 28.32], [-19.987, 4.378, 28.32], [-13.736, 5.808, 28.32], [-17.904, 5.808, 28.32], [-22.071, 5.808, 28.32], [-11.652, 2.213, 29.745], [-15.82, 2.213, 29.745], [-19.987, 2.213, 29.745], [-13.736, 3.642, 29.745], [-17.904, 3.642, 29.745], [-22.071, 3.642, 29.745]]}, "structure_relaxed_by_DFT": {"cell_angstrom": [[-0.0, 4.331, 0.0], [-12.503, 0.0, 0.0], [0.0, 0.0, 35.245]], "elements": ["B", "B", "B", "B", "B", "B", "B", "B", "B", "B", "N", "N", "N", "N", "N", "N", "N", "N", "N", "N", "B", "B", "B", "B", "B", "B", "B", "B", "B", "B", "N", "N", "N", "N", "N", "N", "N", "N", "N", "N", "B", "B", "B", "B", "B", "B", "B", "B", "B", "B", "N", "N", "N", "N", "N", "N", "N", "N", "N", "N", "B", "B", "B", "B", "B", "B", "B", "B", "B", "B", "N", "N", "N", "N", "N", "N", "N", "N", "N", "N", "Ga", "Ga", "Ga", "Ga", "Ga", "Ga", "Ga", "Ga", "Ga", "Ga", "Ga", "Ga", "Ga", "Ga", "Ga", "Ga", "Ga", "Ga", "Ga", "Ga", "Ga", "Ga", "Ga", "Ga", "Ga", "Ga", "Ga", "Ga", "Ga", "Ga", "Ga", "Ga", "Ga", "Ga", "Ga", "Ga"], "positions_angstrom": [[-8.742, 0.726, 5.502], [-9.992, 2.892, 5.502], [-6.241, 0.726, 5.502], [-7.491, 2.892, 5.502], [-3.741, 0.726, 5.502], [-4.991, 2.892, 5.502], [-1.24, 0.726, 5.502], [-2.49, 2.892, 5.502], [-11.242, 0.726, 5.502], [-12.492, 2.892, 5.502], [-9.992, 1.448, 5.5], [-11.242, 3.614, 5.5], [-7.491, 1.448, 5.5], [-8.742, 3.614, 5.5], [-4.991, 1.448, 5.5], [-6.241, 3.614, 5.5], [-2.49, 1.448, 5.5], [-3.741, 3.614, 5.5], [-12.492, 1.448, 5.5], [-1.24, 3.614, 5.5], [-10.002, 1.444, 8.813], [-11.252, 3.609, 8.813], [-7.502, 1.444, 8.813], [-8.752, 3.609, 8.813], [-5.001, 1.444, 8.813], [-6.251, 3.609, 8.813], [-2.5, 1.444, 8.813], [-3.751, 3.609, 8.813], [0.0, 1.444, 8.813], [-1.25, 3.609, 8.813], [-8.752, 0.722, 8.813], [-10.002, 2.887, 8.813], [-6.251, 0.722, 8.813], [-7.502, 2.887, 8.813], [-3.751, 0.722, 8.813], [-5.001, 2.887, 8.813], [-1.25, 0.722, 8.813], [-2.5, 2.887, 8.813], [-11.252, 0.722, 8.813], [0.0, 2.887, 8.813], [-8.749, 0.817, 12.177], [-9.999, 2.982, 12.176], [-6.248, 0.817, 12.177], [-7.499, 2.982, 12.178], [-3.748, 0.817, 12.175], [-4.998, 2.982, 12.176], [-1.248, 0.816, 12.174], [-2.498, 2.982, 12.174], [-11.25, 0.817, 12.175], [0.003, 2.982, 12.174], [-9.999, 1.538, 12.177], [-11.25, 3.704, 12.176], [-7.499, 1.538, 12.179], [-8.749, 3.704, 12.178], [-4.998, 1.538, 12.177], [-6.249, 3.704, 12.178], [-2.498, 1.538, 12.175], [-3.748, 3.704, 12.176], [0.003, 1.538, 12.175], [-1.248, 3.704, 12.175], [-9.999, 1.616, 15.538], [-11.252, 3.782, 15.535], [-7.499, 1.617, 15.55], [-8.748, 3.783, 15.545], [-4.999, 1.616, 15.538], [-6.25, 3.783, 15.545], [-2.497, 1.618, 15.533], [-3.747, 3.782, 15.535], [0.001, 1.618, 15.534], [-1.248, 3.783, 15.539], [-8.75, 0.895, 15.547], [-10.0, 3.061, 15.542], [-6.249, 0.895, 15.547], [-7.499, 3.061, 15.545], [-3.748, 0.895, 15.527], [-4.999, 3.061, 15.542], [-1.248, 0.895, 15.534], [-2.498, 3.061, 15.538], [-11.25, 0.895, 15.528], [0.002, 3.061, 15.538], [-11.29, 5.214, 18.99], [-16.178, 5.184, 18.989], [-19.988, 3.224, 19.85], [-13.738, 5.548, 19.881], [-17.549, 7.334, 18.967], [-22.428, 7.366, 18.966], [-11.497, 2.216, 21.358], [-15.997, 2.201, 21.357], [-20.003, 1.143, 21.266], [-13.751, 3.501, 21.381], [-17.522, 4.355, 21.295], [-22.488, 4.368, 21.302], [-13.745, 4.295, 23.783], [-17.913, 4.295, 23.783], [-22.08, 4.295, 23.783], [-11.661, 5.724, 23.783], [-15.829, 5.724, 23.783], [-19.996, 5.724, 23.783], [-13.745, 2.129, 25.208], [-17.913, 2.129, 25.208], [-22.08, 2.129, 25.208], [-11.661, 3.558, 25.208], [-15.829, 3.558, 25.208], [-19.996, 3.558, 25.208], [-11.661, 4.295, 27.565], [-15.829, 4.295, 27.565], [-19.996, 4.295, 27.565], [-13.745, 5.724, 27.565], [-17.913, 5.724, 27.565], [-22.08, 5.724, 27.565], [-11.661, 2.129, 28.99], [-15.829, 2.129, 28.99], [-19.996, 2.129, 28.99], [-13.745, 3.558, 28.99], [-17.913, 3.558, 28.99], [-22.08, 3.558, 28.99]]}, "notes_on_the_results": {"known_limit": "The work to part is the strained film's, while the metal's surface energy is the unstrained one. The contact angle, the cap on the work of adhesion and any interface energy therefore mix the two, and may be biased where the strain changes the film's area by over 5%, as it does in this cell. The size of that bias wasn't calculated. ", "warnings": ["The first layer's atoms have moved sideways against one another by 1.0 Å in rms, so that layer has turned or rearranged under the rest of the film, and the results are for that structure. In PET-MAD this placing takes 0.12 J/m² to part, against a median of 0.12 for all 16.", "Ga(010) is a costly face of α-Ga (1.32 J/m², against 0.75 for (100) by the same method), so it overstates how strongly gallium can hold."]}, "run_times": ["search of a film's placings with PET-MAD (116 atoms): 123 s on 16 vCPUs (Intel Xeon).", "r²SCAN+rVV10 relaxation of a slab, 5 runs (36 to 116 atoms): 32 to 681 s each on 16 vCPUs (AMD EPYC, Intel Xeon).", "r²SCAN+rVV10 levels of a slab (116 atoms): 160 s on 16 vCPUs (Intel Xeon)."]}